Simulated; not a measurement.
{"formula": "La2NiO3F2", "space_group": "Cccm", "property": "phonon spectrum", "method": {"name": "harmonic phonons by finite displacements in r²SCAN+U", "program": "Our DFT code for the forces and phonopy 4.13 for the interpolation, with our own scripts for the force constants and sums", "known_error": "In our tests of r²SCAN, 11 of 136 crystals with a measured structure had an imaginary mode, and in 7 crystals whose lowest mode was at 20i to 73i cm⁻¹, VASP's lay within 9 cm⁻¹ of it."}, "notes": ["The force constants are from frozen waves at 6 distinct wavevectors, on a superlattice that is at least 11 Å across.", "The LO–TO splitting is from Born charges and ε∞ found by perturbation theory in our DFT code with PBEsol+U, on the crystal as relaxed in PBEsol+U, with a U of 6.2 eV on Ni, so the longitudinal modes and the highest frequency are less sure than the rest.", "The zone's boundary is listed only where a wave doubles the cell.", "The dispersion's lines are in the reciprocal axes of the conventional cell, and run from Γ up to the wave that doubles the primitive cell. A point with * is interpolated, which is least sure for the lowest branches, and can make a real mode imaginary. At ζ = 0 the longitudinal modes have their shift for that direction.", "A negative frequency is an imaginary one.", "Wavevectors q are in the reciprocal axes of the conventional cell. After ≡ comes the shortest equivalent one.", "The remaining notes are on the crystal's structure and ground state.", "In our tests on oxides of divalent Mn or Ni, the gap in r²SCAN with a U was mostly too narrow, by up to 1.8 eV.", "r²SCAN+U can choose the wrong magnetic order, or give one to a crystal that really has none."], "caution": "Some of these results are doubtful; see the notes after them.", "structure": {"cell": {"a": 5.802, "b": 12.98, "c": 5.65}, "sites": [["La", "8l", 0.2153, 0.8912, 0], ["Ni", "4e", 0.25, 0.25, 0], ["O", "4a", 0, 0, 0.25], ["O", "8h", 0, 0.2265, 0.25], ["F", "8l", 0.1381, 0.4094, 0]], "relaxed_in": "r²SCAN+U (U = 2.4 eV on Ni)", "starting_structure": "a calculated one from the Open Quantum Materials Database"}, "values": {"has_imaginary_modes": true, "most_imaginary_frequency_cm-1": -45, "most_imaginary_at": "Γ", "highest_frequency_cm-1": 583, "optical_frequencies_at_gamma_cm-1": [-45, 93, 110, 111, 115, 121, 133, 140, 140, 148, 151, 168, 179, 182, 190, 191, 197, 202, 207, 209, 253, 265, 270, 281, 282, 283, 294, 300, 304, 310, 332, 333, 341, 353, 359, 370, 389, 395, 424, 466, 471, 506, 521, 547, 583], "frequencies_at_zone_boundary_cm-1": {"q = (1, 0, 0) ≡ (0, 1, 0)": [8, 46, 60, 62, 81, 104, 114, 115, 118, 123, 132, 135, 142, 158, 159, 178, 188, 195, 198, 200, 202, 205, 217, 257, 266, 267, 283, 292, 301, 307, 309, 310, 320, 326, 330, 354, 356, 370, 380, 397, 397, 466, 488, 499, 515, 537, 553, 579], "q = (0, 0, 1/2)": [46, 46, 81, 81, 99, 99, 106, 106, 125, 125, 136, 136, 166, 166, 167, 167, 206, 206, 209, 209, 220, 220, 235, 235, 261, 261, 275, 275, 295, 295, 301, 301, 318, 318, 351, 351, 389, 389, 401, 401, 442, 442, 482, 482, 501, 501, 577, 577], "q = (1/2, 1/2, 0)": [48, 53, 63, 100, 105, 106, 108, 110, 119, 124, 127, 132, 143, 153, 172, 173, 182, 185, 207, 218, 219, 221, 223, 233, 244, 263, 273, 278, 289, 293, 295, 303, 312, 327, 332, 343, 356, 393, 395, 415, 421, 421, 437, 507, 530, 551, 567, 576], "q = (1/2, 1/2, 1/2)": [72, 78, 79, 91, 92, 95, 110, 112, 118, 124, 131, 139, 146, 156, 168, 180, 190, 193, 199, 206, 210, 217, 246, 252, 252, 261, 274, 277, 289, 295, 310, 315, 318, 325, 344, 366, 375, 382, 408, 411, 471, 476, 487, 488, 506, 516, 528, 530], "q = (1, 0, 1/2) ≡ (0, 1, 1/2)": [72, 72, 81, 81, 96, 96, 105, 105, 132, 132, 139, 139, 154, 154, 166, 166, 182, 182, 201, 201, 224, 224, 234, 234, 267, 267, 276, 276, 302, 302, 317, 317, 318, 318, 360, 360, 367, 367, 412, 412, 439, 439, 492, 492, 501, 501, 561, 561]}, "dispersion_cm-1": {"(ζ, 0, 0)": {"ζ = 0": [-45, 0, 0, 0, 95, 110, 111, 115, 121, 133, 140, 140, 148, 151, 172, 179, 182, 190, 191, 197, 202, 209, 209, 253, 265, 281, 282, 283, 294, 300, 300, 304, 310, 332, 333, 353, 359, 370, 389, 395, 417, 424, 466, 496, 521, 547, 568, 583], "ζ = 1/2*": [47, 53, 61, 96, 106, 108, 109, 116, 120, 121, 133, 134, 138, 143, 175, 175, 176, 185, 210, 213, 215, 226, 227, 231, 249, 262, 271, 278, 289, 290, 295, 298, 321, 326, 336, 338, 356, 393, 395, 416, 421, 422, 434, 511, 527, 552, 566, 577], "ζ = 1": [8, 46, 60, 62, 81, 104, 114, 115, 118, 123, 132, 135, 142, 158, 159, 178, 188, 195, 198, 200, 202, 205, 217, 257, 266, 267, 283, 292, 301, 307, 309, 310, 320, 326, 330, 354, 356, 370, 380, 397, 397, 466, 488, 499, 515, 537, 553, 579]}, "(0, ζ, 0)": {"ζ = 0": [-45, 0, 0, 0, 93, 110, 111, 115, 121, 139, 140, 140, 151, 167, 168, 179, 182, 190, 191, 197, 202, 207, 234, 253, 265, 270, 281, 282, 294, 300, 304, 310, 332, 333, 336, 341, 353, 370, 389, 395, 424, 466, 471, 483, 506, 546, 547, 583], "ζ = 1/2*": [-39, 32, 44, 59, 84, 87, 115, 118, 122, 136, 140, 142, 145, 158, 170, 174, 184, 193, 195, 198, 201, 203, 228, 255, 268, 272, 277, 284, 303, 304, 304, 310, 325, 332, 332, 344, 355, 370, 393, 396, 403, 466, 486, 489, 507, 545, 549, 581], "ζ = 1": [8, 46, 60, 62, 81, 104, 114, 115, 118, 123, 132, 135, 142, 158, 159, 178, 188, 195, 198, 200, 202, 205, 217, 257, 266, 267, 283, 292, 301, 307, 309, 310, 320, 326, 330, 354, 356, 370, 380, 397, 397, 466, 488, 499, 515, 537, 553, 579]}, "(0, 0, ζ)": {"ζ = 0": [-45, 0, 0, 0, 93, 111, 115, 121, 133, 140, 140, 148, 151, 157, 168, 179, 182, 190, 191, 197, 202, 207, 209, 253, 265, 270, 281, 282, 283, 294, 300, 304, 330, 332, 341, 353, 359, 370, 389, 395, 420, 424, 471, 506, 521, 547, 559, 583], "ζ = 1/4*": [-15, 34, 55, 74, 84, 102, 111, 115, 127, 133, 142, 151, 152, 160, 168, 178, 190, 197, 201, 206, 209, 209, 222, 254, 263, 271, 272, 279, 281, 298, 299, 299, 332, 333, 336, 348, 380, 380, 393, 400, 414, 451, 468, 489, 509, 536, 566, 582], "ζ = 1/2": [46, 46, 81, 81, 99, 99, 106, 106, 125, 125, 136, 136, 166, 166, 167, 167, 206, 206, 209, 209, 220, 220, 235, 235, 261, 261, 275, 275, 295, 295, 301, 301, 318, 318, 351, 351, 389, 389, 401, 401, 442, 442, 482, 482, 501, 501, 577, 577]}}, "density_of_states": {"bin_width_cm-1": 40, "percent_of_modes": [1, 6, 11, 11, 10, 9, 9, 11, 8, 6, 4, 3, 5, 4, 2], "percent_imaginary": 0.2}, "mean_frequency_cm-1": null, "zero_point_energy_meV_per_atom": null, "vibrational_entropy_J_per_K_mol_atoms": null, "isochoric_heat_capacity_J_per_K_mol_atoms": null}, "ground_state": {"method": "r²SCAN+U", "program": "our DFT code", "energy_above_hull_meV_per_atom": 108, "magnetic_order": "antiferromagnetic"}, "notes_on_the_results": {"notes": ["There are imaginary modes at 1 of the 6 wavevectors that were calculated. The lowest calculated mode is 45i cm⁻¹ at Γ. It has 47% of its kinetic energy on La, 39% on F and 14% on O, and moves the atoms mostly along c. F moves furthest. So the crystal would distort at 0 K, unless zero-point motion prevents it. Heat can make such a structure stable, which harmonic phonons can't show.", "The optical frequencies at Γ are without the shift of the longitudinal modes, which takes none above the highest.", "The sums over the modes don't count as values, since they need every mode to be real. With every imaginary mode, which is 0.2% of all, taken as a real one of the same size, the sums over the zone give a mean frequency of 265 cm⁻¹, a zero-point energy of 49.3 meV per atom, and at 298 K an entropy of 25.1 and a heat capacity of 21.3 J/(K·mol of atoms).", "The forces are those of its calculated antiferromagnetic order at 0 K."]}, "run_times": {"this_property": ["Our DFT code, r²SCAN+U single point, 70 runs (spin-polarised): from 21 s (16 atoms, 128 k-points) to 2.0 min (32 atoms, 64 k-points) on 16 vCPUs, summing to 74 min.", "Our DFT code, PBEsol+U single point (16 atoms, 48 k-points, spin-polarised): 21 s on 4 vCPUs (AMD EPYC).", "Our DFT code, PBEsol+U single point (16 atoms, 200 k-points, spin-polarised): 13 s on 16 vCPUs (AMD EPYC).", "Our DFT code, PBEsol+U relaxation (16 atoms, 48 k-points, spin-polarised, 6 steps): 17 s on 16 vCPUs (AMD EPYC).", "Our DFT code, PBEsol+U single point with band energies, 2 runs (16 atoms, 200 k-points, spin-polarised): 14 s (bands at 20 k-points) and 24 s (bands at 90 k-points) on 16 vCPUs (AMD EPYC).", "Our DFT code, PBEsol+U DFPT permittivity and Born charges with their ground state (16 atoms, 48 k-points, spin-polarised): 3.0 min on 16 vCPUs (AMD EPYC).", "phonopy, phonon spectrum and thermal properties from given force constants (16 atoms): 5 s on 4 vCPUs (AMD EPYC).", "phonopy, phonon density of states from given force constants (16 atoms): 3 s on 4 vCPUs (AMD EPYC).", "phonopy, phonon dispersion from given force constants (16 atoms): 2 s on 4 vCPUs (AMD EPYC).", "Together these used 21 vCPU-hours."]}}